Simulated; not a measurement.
{"formula": "ScGa(BO3)2", "space_group": "R-3", "property": "Bader charges", "method": {"name": "r²SCAN, with Bader's analysis of the density", "program": "our DFT code", "known_error": "In our tests on over 100 crystals, our DFT code's and VASP's mean charges of an element differed by 0.01 e in the median, and by about 0.3 e at most, in perchlorates, where our DFT code's match a calculation with all the electrons."}, "notes": ["A Bader charge is not an oxidation state: in a salt it's usually smaller, and in an alloy it also counts how the atoms share the space.", "Our own script averages the atoms' charges, and gives any maximum of the density on a bond between two like atoms of a non-metal or metalloid to those atoms.", "The remaining notes are on the crystal's structure and ground state.", "The gap in r²SCAN is typically 20 to 30% too narrow, by our tests."], "values": {"mean_charges_e": {"Sc": 2.19, "Ga": 2.07, "B": 2.42, "O": -1.52}, "mean_basin_volumes_Å3": {"Sc": 8.4, "Ga": 6.9, "B": 1.4, "O": 12.4}}, "structure": {"cell": {"a": 4.659, "c": 14.808}, "sites": [["Sc", "3a", 0, 0, 0], ["Ga", "3b", 0, 0, 0.5], ["B", "6c", 0, 0, 0.2442], ["O", "18f", 0.0129, 0.3018, 0.2461]], "relaxed_in": "r²SCAN", "starting_structure": "a calculated one, made by putting other elements into a structure from the Materials Project or the Crystallography Open Database and relaxing it with the learned potential PET-OMat"}, "ground_state": {"method": "r²SCAN", "program": "our DFT code", "energy_above_hull_meV_per_atom": 0, "magnetic_order": "none"}, "run_times": {"this_property": ["Our DFT code, r²SCAN single point with Bader charges (10 atoms, 448 k-points): 12 s on 4 vCPUs (AMD EPYC)."]}}